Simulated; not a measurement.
{"formula": "CaTiGeO5", "space_group": "C2/c", "property": "elastic stiffness", "method": {"name": "r²SCAN, from the stresses under strains of about 1% with the atoms relaxed, at 0 K", "program": "dft", "known_error": "In our tests of r²SCAN on semiconductors and insulators without moments, the bulk modulus was typically 6% from the measured one (167 crystals), and the shear modulus 4%, mostly too high (57)."}, "notes": ["The constants are the independent ones, in Voigt's notation, with x along a and y in the plane of a and b.", "The first three moduli are a polycrystal's, as Hill's means of Reuss's and Voigt's bounds, and they give the sound speeds and the Debye temperature. The hydrostatic bulk modulus is a single crystal's, in the limit of zero pressure. The minimum conductivity is Cahill's estimate of what vibrations alone would carry in the same solid fully disordered, at high temperature, and isn't the crystal's.", "An elastically stable crystal can still have unstable vibrations.", "The remaining notes are on the crystal's structure and ground state.", "In a wide-gap oxide of Ti, V, Nb, Ta, Mo or W, the gap in r²SCAN is typically 0 to 15% below the measured edge of absorption, by our tests."], "caution": "Some of these results are doubtful; see the notes after them.", "values": {"bulk_modulus_GPa": 123, "shear_modulus_GPa": 36.8, "young_modulus_GPa": 100, "poisson_ratio": 0.36, "elastically_stable": true, "elastic_constants_GPa": {"C11": 180, "C12": 75.2, "C13": 61.7, "C22": 279, "C23": 85.1, "C33": 245, "C44": 37.5, "C55": 94.7, "C66": 44.5, "C15": 43.5, "C25": 7.0, "C35": -15.2, "C46": 39.5}, "density_g_per_cm3": 4.13, "hydrostatic_bulk_modulus_GPa": 118, "bulk_modulus_bounds_GPa": [118, 128], "shear_modulus_bounds_GPa": [6.2, 67.5], "universal_anisotropy_index": 50, "bulk_over_shear_modulus": 3.34, "young_moduli_along_x_y_z_GPa": [132, 232, 200], "linear_compressibilities_along_x_y_z_per_TPa": [4.5, 1.74, 2.23], "longitudinal_sound_speed_km_per_s": 6.45, "transverse_sound_speed_km_per_s": 2.99, "mean_sound_speed_km_per_s": 3.36, "debye_temperature_K": 436, "minimum_lattice_thermal_conductivity_W_per_m_K": 1.3}, "structure": {"cell": {"a": 6.668, "b": 8.882, "c": 7.132, "beta": 113.66}, "sites": [["Ca", "4e", 0, 0.3257, 0.25], ["Ti", "4a", 0, 0, 0], ["Ge", "4e", 0, 0.6815, 0.25], ["O", "4e", 0, 0.067, 0.25], ["O", "8f", 0.1056, 0.2087, 0.6066], ["O", "8f", 0.1901, 0.4423, 0.9212]], "relaxed_in": "r²SCAN", "starting_structure": "a calculated one from the Materials Project"}, "ground_state": {"method": "r²SCAN", "program": "dft", "energy_above_hull_meV_per_atom": 0, "magnetic_order": "none"}, "notes_on_the_results": {"notes": ["The crystal is so anisotropic that its polycrystal's shear modulus, and what follows from that, is only a rough guide.", "Its softest strain costs so little that a small error could make it unstable, so the shear modulus, and all that follows from that, is rough."]}, "run_times": {"this_property": ["r²SCAN relaxation in a fixed cell for the elastic constants, 9 runs (16 atoms, 96 k-points): from 13 s (4 steps) to 67 s (6 steps) on 16 vCPUs (AMD EPYC), summing to 5.1 min."]}}